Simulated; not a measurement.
{"formula": "Sr2BiO4", "space_group": "Pbam", "property": "orbital make-up of the electronic states", "method": {"name": "r²SCAN, with Löwdin's projections of the states", "program": "our DFT code", "known_error": "In our tests on 61 crystals, our DFT code and VASP agreed within 0.05 eV on a centre and 1 point on a share nine times in ten, but another choice of orbitals often changes a share by 10 to 60% of itself, and typically moves a centre by 0.1 eV, or by 0.3 for an early metal's d and 0.7 for a metal's p."}, "notes": ["Our DFT code projects the states on free atoms' orbitals, made orthogonal by Löwdin's method, and our own script averages over energy, so counts and shares are approximate.", "A shell's centre is the mean energy of the middle 80% of its filled states, over all its element's atoms, and its marks are the means around their 10% and 90% points. Its count includes its share of the bonds, so a formally empty shell has one too.", "What a shell has below the lowest energy that is counted, as in the 2s bands of N, O and F, is left out, so its count can be short.", "Energies are from the Fermi level, and states are counted down to −12 eV, or −17 for Bi 6s. A shell may have gaps between its marks, so its centre is a mean and needn't be a level. Weight in a distant band can pull a mark far out, and the centre too.", "Densities of states are of both spins, and are converged to about 5%, except beside narrow peaks and in dips. Those at the Fermi level are averaged over about 0.1 eV, so beside a steep edge they take in its tail.", "The rest of the states lies in shells that aren't named, such as most elements' outer s, or in no orbital, as between the atoms. Most metals' empty p shells aren't projected on, so their neighbours' counts and shares take in part of that weight.", "The empty d shell of Sr is projected on for the shares, and not for the counts.", "The d shell of Sr is wide enough to take in part of the neighbours' states, so its weight at the Fermi level can be too high.", "These states are calculated without spin–orbit coupling, which would split Bi 6p."], "caution": "The crystal's structure or ground state is in some doubt; see the notes after the results.", "values": {"filled_shells": {"Bi 6s": {"electrons_per_atom": 1.5, "centre_eV": -9.44, "lower_mark_eV": -10.6, "upper_mark_eV": -2.2}, "Bi 6p": {"electrons_per_atom": 1.3, "centre_eV": -4.76, "lower_mark_eV": -5.3, "upper_mark_eV": -3.9}, "O 2p": {"electrons_per_atom": 5.1, "centre_eV": -3.02, "lower_mark_eV": -4.9, "upper_mark_eV": -2.1}}, "states_at_the_fermi_level_per_eV_per_atom": 0.29, "mean_states_per_eV_per_atom_in_ranges_from_the_fermi_level": {"−1.5 to 0 eV": 0.095, "−0.3 to 0 eV": 0.28, "0 to 0.3 eV": 0.28, "0 to 1.5 eV": 0.095}, "shares_at_the_fermi_level_percent": {"O 2p": 64, "Bi 6s": 25, "Sr 4d": 7, "the rest": 4}, "states_at_the_fermi_level_per_eV_per_atom_of_its_element": {"Sr 4d": 0.068, "Bi 6s": 0.51, "Bi 6p": 0.006, "O 2p": 0.33}}, "structure": {"cell": {"a": 6.163, "b": 10.285, "c": 3.577}, "sites": [["Sr", "4g", 0.0716, 0.3183, 0], ["Bi", "2b", 0, 0, 0.5], ["O", "4g", 0.2233, 0.0477, 0], ["O", "4h", 0.1393, 0.8024, 0.5]], "relaxed_in": "r²SCAN", "starting_structure": "a calculated one from the Alexandria database"}, "ground_state": {"method": "r²SCAN", "program": "our DFT code", "energy_above_hull_meV_per_atom": 41, "magnetic_order": "none"}, "notes_on_the_results": {"notes": ["Within 1.5 eV of the Fermi level the density of states, per eV and atom and averaged over about 0.1 eV, is highest (0.30) at −0.05 eV. It stays above half of that from −0.42 to +0.53 eV. Within 1.5 eV of the Fermi level it is lowest (0.000) at +1.40 eV.", "The remaining notes are on the crystal's structure and ground state.", "By the formula's charges, its Bi has a partly filled s shell, so in the real crystal those ions may split into two valences and open a gap. In our tests BaBiO₃, SrBiO₃ and BiO₂ were metals with one Bi site, but had gaps in lower forms with two."]}, "run_times": {"this_property": ["Our DFT code, r²SCAN single point with density of states, 2 runs (14 atoms, 240 k-points, 1,386-point k-mesh for the density of states): 22 to 23 s each on 16 vCPUs (AMD EPYC).", "Of these, the runs added for the analysis of the shells (methods run: r²SCAN) used 6.1 vCPU-minutes.", "Of these, the runs added for the analysis of the Fermi level (methods run: r²SCAN) used 5.9 vCPU-minutes.", "A calculation may also rest on runs that weren't added for it."]}}